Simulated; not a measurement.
{"material": "amorphous SiO₂/largely crystalline HfO₂ with an oxide layer of 75% Tb and 25% Ti", "family": "dipole layers between amorphous silica and largely crystalline hafnia", "design": {"dopant": "Ti", "codopant": "Tb", "share": 75}, "added_cations_1e14_per_cm2": {"Tb": 5.44, "Ti": 1.81}, "method": "Learned potentials made this structure. NEP89 quenched the two films, and PET-MAD relaxed them, and then, with every mass set to 25 u, melted the middle of the stack at 5000 K, held it at 3200 K for 4.5 ps, cooled it to 1400 K in 9 ps and then to 100 K, and relaxed it. r²SCAN in our DFT code at 500 eV (PAW, Γ point, dipole correction) then relaxed it for up to 12 steps, towards 0.12 eV/Å. Atoms tagged 0 stayed where the potentials put them, and those tagged 2 moved as one body. The undoped stacks' and crystalline oxides' values were calculated beforehand in our DFT code, with the same PAW files. A threshold shift is the vacuum step of a blank, which is the same stack with a layer of HfO₂, less this stack's. The learned potential is poor for open 4f shells, so it melted Y in place of Tb, and only the DFT relaxation tells the two apart. There Tb is trivalent, with its 4f electrons held in the core, so their levels are left out of the gap.", "check_against_measurements": "This method missed its check: for six elements, differences between mean shifts were 0.32 V off, where 0.25 was allowed and predicting no change gives 0.44. That supports a large change's direction, and not its size. The other quantities are unchecked. No measured shift was compared for Tb. Measured with Ti alone, in other stacks: about +0.25 V for 1 nm of its oxide (Maeng et al., Applied Physics Letters 96, 082905, 2010).", "limits": "There is no silicon channel, gate metal or fixed charge, and the layer was put at the interface by hand. The potentials have no explicit long-range electrostatics. PET-MAD's energies favour large dipoles more than r²SCAN's do, so it probably exaggerates differences between layers. The slab's free faces can set its gap. The melt's height is fixed by an assumed volume for each oxide, which the added thickness mostly repeats.", "note": "This is one small glass. Its step scatters from glass to glass by 0.6 to 1.2 V, depending on the layer, so only the mean of many is a prediction. A state's shares are as our DFT code divides it among the atoms, and another division would give other shares.", "caution": "Some of these results are doubtful; see the notes after them.", "zero_of_the_shifts": "The blank only adds HfO₂ to HfO₂, which should shift nothing, yet its vacuum step lies 0.26 ± 0.05 V from that of the stack with no layer, for an unknown cause. So the zero of these shifts is unsure by about that much, and those from the blank were mostly more negative than the measured ones. This layer's mean shift is negative from the blank and positive from the stack with no layer, so the calculation doesn't show which way it moves a threshold.", "threshold_shift_of_all_cells_V": {"mean": -0.257, "standard_error": 0.068, "cells": 128, "mean_from_the_stack_with_no_layer": 0.008}, "r2SCAN": {"vacuum_step_hafnia_less_silica_eV": -0.964, "slab_gap_eV": 4.28, "highest_filled_state_shares": {"O": 0.95, "Si": 0.0, "Hf": 0.03, "Ti": 0.0, "Tb": 0.01}, "lowest_empty_state_shares": {"O": 0.45, "Si": 0.0, "Hf": 0.47, "Ti": 0.07, "Tb": 0.01}, "threshold_shift_V": -0.858, "largest_force_left_eV_per_angstrom": 0.077, "dopants": {"Tb": {"effective_coordination_number": 5.28, "oxygen_bond_angstrom": 2.298, "share_of_its_oxygens_on_Si": 0.23, "share_of_its_oxygens_on_Hf": 0.73}, "Ti": {"effective_coordination_number": 3.96, "oxygen_bond_angstrom": 1.831, "share_of_its_oxygens_on_Si": 0.22, "share_of_its_oxygens_on_Hf": 0.56}}, "Si_O_Si_bridges": 43, "oxygens_on_one_Si": 10, "O_O_bonds": 0}, "structure_from_the_learned_potentials": {"cell_angstrom": [10.5, 10.5, 29.0], "elements": "O O Si O O O O O O Si Si Si Si O O Si O Si O O O Si Si O O Si O O Si O O O O Si O Si Si O O Si O O O O O O O O Si O O O Si O O O O Si Si Si Si O Si Si O O O O O Si O O Hf O O Hf O Hf Hf O O O Hf Hf O O Hf O Hf O Hf O O O Hf O Hf O O O O O Hf O O O O O O O O O O O O O O O O Hf O O Hf Hf O O O Hf O O Hf Hf O O O Hf O O Hf Hf O Hf Hf Hf O O O O Ti O Ti Tb Tb O O Tb O Tb Tb O O O O O Tb", "tags": "110010010100100011101110111010101001111001101001011001010110000100111010212121212121211122222212111112212222111211112111111211222211222212212122111111111111111111111", "positions_angstrom": [[5.685, 6.042, 13.744], [4.275, 8.622, 9.865], [0.344, 5.976, 6.175], [9.718, 9.804, 5.363], [2.906, 2.111, 8.718], [4.152, 6.838, 7.861], [7.251, 0.693, 5.247], [9.746, 6.367, 11.307], [0.529, 8.757, 7.482], [5.836, 0.378, 13.78], [0.458, 9.596, 8.854], [3.5, 6.407, 6.434], [3.372, 5.542, 10.91], [6.832, 5.11, 6.725], [0.654, 3.058, 7.906], [5.507, 4.121, 6.593], [7.132, 10.226, 9.72], [8.215, 9.3, 10.531], [8.055, 5.571, 9.164], [6.113, 8.684, 7.867], [0.999, 2.205, 10.564], [4.057, 3.172, 9.167], [8.274, 6.278, 10.62], [4.323, 5.068, 5.978], [0.272, 8.735, 13.294], [1.716, 9.566, 13.251], [3.232, 4.47, 9.711], [5.189, 3.599, 8.101], [1.294, 2.013, 8.953], [5.562, 2.706, 5.721], [8.459, 9.278, 15.04], [8.28, 10.356, 7.451], [7.35, 0.98, 14.126], [6.818, 10.139, 8.134], [4.544, 0.043, 5.331], [0.554, 1.943, 12.106], [2.652, 3.664, 13.208], [5.513, 0.915, 12.293], [9.634, 9.318, 9.73], [5.759, 1.071, 5.884], [3.595, 9.379, 7.482], [2.533, 6.873, 10.622], [4.936, 2.511, 10.343], [9.48, 6.137, 7.104], [1.122, 3.105, 13.132], [8.721, 3.647, 7.455], [3.735, 7.748, 5.472], [1.708, 9.22, 9.789], [0.486, 8.895, 5.848], [9.466, 1.888, 12.352], [7.652, 7.771, 10.5], [1.92, 6.02, 6.652], [4.563, 8.34, 8.286], [5.814, 3.626, 12.57], [1.916, 9.595, 5.403], [7.436, 5.394, 11.725], [0.292, 7.362, 5.278], [2.838, 8.462, 10.62], [4.966, 2.374, 11.928], [8.717, 0.44, 5.979], [3.476, 9.358, 5.853], [0.119, 4.393, 5.696], [10.071, 3.192, 6.69], [5.954, 5.268, 12.335], [9.642, 1.796, 5.978], [0.574, 0.648, 8.478], [2.778, 9.038, 12.135], [1.017, 0.49, 12.731], [3.478, 2.435, 12.561], [8.234, 5.179, 7.592], [8.402, 9.764, 12.046], [5.866, 0.78, 7.481], [6.646, 5.883, 22.226], [1.584, 2.986, 16.795], [4.898, 6.997, 21.935], [7.063, 7.887, 14.816], [6.645, 4.51, 23.698], [4.819, 4.779, 19.266], [1.399, 3.22, 23.326], [3.335, 6.578, 15.88], [3.148, 4.511, 23.697], [3.302, 8.944, 18.627], [8.398, 8.47, 23.322], [4.948, 1.662, 19.598], [1.4, 9.725, 21.739], [8.391, 0.482, 17.879], [8.348, 4.273, 19.544], [1.26, 0.1, 17.603], [3.146, 5.883, 22.223], [3.147, 9.76, 23.698], [10.148, 0.637, 22.222], [10.147, 4.513, 23.699], [3.148, 2.07, 23.753], [6.648, 7.32, 23.751], [1.539, 10.052, 19.483], [1.399, 4.474, 21.742], [10.387, 6.909, 18.5], [10.235, 3.065, 19.307], [6.68, 6.219, 16.233], [0.968, 8.187, 19.409], [3.352, 3.301, 19.477], [8.396, 4.475, 21.743], [8.398, 3.219, 23.326], [10.078, 5.54, 20.118], [10.148, 2.072, 23.75], [3.147, 7.319, 23.748], [4.898, 1.748, 21.935], [10.148, 7.323, 23.75], [4.95, 5.804, 11.178], [3.396, 6.056, 20.156], [9.524, 4.278, 15.624], [8.396, 9.724, 21.738], [8.762, 8.22, 18.728], [6.166, 3.286, 19.602], [6.625, 0.641, 20.147], [3.181, 0.651, 20.148], [8.397, 6.999, 21.934], [5.026, 1.182, 17.71], [6.338, 8.599, 19.54], [4.83, 5.382, 15.591], [0.562, 7.262, 16.638], [6.76, 5.725, 19.974], [9.272, 10.447, 13.706], [6.647, 0.634, 22.225], [3.247, 3.99, 14.709], [4.604, 4.188, 17.198], [10.147, 9.763, 23.692], [1.399, 8.47, 23.322], [4.897, 9.721, 21.741], [1.399, 1.751, 21.935], [8.271, 9.984, 19.575], [1.377, 4.082, 19.622], [4.898, 4.472, 21.74], [6.648, 2.07, 23.751], [6.648, 9.761, 23.697], [4.898, 8.467, 23.324], [1.306, 5.372, 18.189], [8.397, 1.751, 21.934], [3.147, 0.634, 22.226], [7.002, 7.268, 18.141], [1.397, 7.0, 21.933], [4.466, 7.941, 19.788], [10.146, 5.885, 22.226], [4.898, 3.219, 23.324], [5.898, 9.265, 13.933], [8.522, 5.755, 18.022], [2.325, 9.649, 14.71], [4.963, 1.02, 14.996], [10.109, 6.904, 13.09], [2.805, 4.965, 12.302], [7.972, 4.561, 16.482], [8.527, 3.003, 14.017], [10.251, 1.784, 17.249], [6.858, 3.781, 15.283], [6.574, 8.681, 16.713], [6.798, 0.354, 16.467], [9.647, 1.426, 15.109], [3.596, 2.275, 16.394], [2.297, 8.543, 16.571], [10.133, 0.248, 20.066], [8.529, 6.829, 13.934], [8.107, 3.275, 17.767], [0.71, 5.872, 13.916], [5.027, 6.672, 18.332], [1.29, 5.145, 15.935]]}, "structure_after_r2SCAN": {"cell_angstrom": [10.5, 10.5, 29.0], "elements": "O O Si O O O O O O Si Si Si Si O O Si O Si O O O Si Si O O Si O O Si O O O O Si O Si Si O O Si O O O O O O O O Si O O O Si O O O O Si Si Si Si O Si Si O O O O O Si O O Hf O O Hf O Hf Hf O O O Hf Hf O O Hf O Hf O Hf O O O Hf O Hf O O O O O Hf O O O O O O O O O O O O O O O O Hf O O Hf Hf O O O Hf O O Hf Hf O O O Hf O O Hf Hf O Hf Hf Hf O O O O Ti O Ti Tb Tb O O Tb O Tb Tb O O O O O Tb", "tags": "110010010100100011101110111010101001111001101001011001010110000100111010212121212121211122222212111112212222111211112111111211222211222212212122111111111111111111111", "positions_angstrom": [[5.676, 5.918, 13.624], [4.277, 8.611, 9.86], [0.344, 5.976, 6.175], [9.718, 9.804, 5.363], [2.923, 2.045, 8.578], [4.152, 6.838, 7.861], [7.251, 0.693, 5.247], [9.756, 6.37, 11.205], [0.529, 8.757, 7.482], [5.864, 0.267, 13.636], [0.458, 9.596, 8.854], [3.5, 6.407, 6.434], [3.389, 5.464, 10.816], [6.832, 5.11, 6.725], [0.654, 3.058, 7.906], [5.507, 4.121, 6.593], [7.132, 10.219, 9.716], [8.201, 9.248, 10.486], [8.033, 5.537, 9.148], [6.113, 8.684, 7.867], [1.114, 2.188, 10.52], [4.043, 3.098, 9.101], [8.268, 6.257, 10.582], [4.323, 5.068, 5.978], [0.308, 8.696, 13.252], [1.772, 9.491, 13.218], [3.188, 4.374, 9.644], [5.189, 3.599, 8.101], [1.328, 1.998, 8.907], [5.562, 2.706, 5.721], [8.455, 9.193, 14.962], [8.28, 10.356, 7.451], [7.376, 0.876, 13.973], [6.818, 10.139, 8.134], [4.544, 0.043, 5.331], [0.632, 1.844, 12.033], [2.693, 3.563, 13.104], [5.538, 0.787, 12.144], [9.622, 9.286, 9.693], [5.759, 1.071, 5.884], [3.595, 9.379, 7.482], [2.557, 6.8, 10.525], [4.912, 2.384, 10.242], [9.48, 6.137, 7.104], [1.157, 3.023, 13.064], [8.721, 3.647, 7.455], [3.735, 7.748, 5.472], [1.697, 9.19, 9.8], [0.486, 8.895, 5.848], [9.543, 1.726, 12.209], [7.611, 7.73, 10.436], [1.92, 6.02, 6.652], [4.563, 8.34, 8.286], [5.855, 3.508, 12.428], [1.916, 9.595, 5.403], [7.468, 5.328, 11.674], [0.292, 7.362, 5.278], [2.838, 8.394, 10.586], [4.987, 2.252, 11.821], [8.717, 0.44, 5.979], [3.476, 9.358, 5.853], [0.119, 4.393, 5.696], [10.071, 3.192, 6.69], [5.966, 5.157, 12.22], [9.642, 1.796, 5.978], [0.574, 0.648, 8.478], [2.811, 8.892, 12.124], [1.157, 0.423, 12.658], [3.506, 2.328, 12.462], [8.234, 5.179, 7.592], [8.401, 9.645, 12.011], [5.866, 0.78, 7.481], [6.706, 5.667, 22.025], [1.596, 2.862, 16.714], [4.958, 6.78, 21.734], [7.087, 7.768, 14.7], [6.705, 4.294, 23.497], [4.876, 4.593, 19.087], [1.459, 3.003, 23.125], [3.356, 6.424, 15.764], [3.208, 4.294, 23.496], [3.403, 8.797, 18.511], [8.458, 8.254, 23.12], [5.019, 1.478, 19.423], [1.46, 9.509, 21.538], [8.446, 0.286, 17.716], [8.402, 4.065, 19.345], [1.355, -0.015, 17.448], [3.206, 5.667, 22.022], [3.207, 9.544, 23.497], [10.208, 0.42, 22.021], [10.207, 4.297, 23.497], [3.208, 1.853, 23.551], [6.708, 7.103, 23.55], [1.608, 9.894, 19.31], [1.459, 4.258, 21.541], [10.419, 6.715, 18.292], [10.272, 2.894, 19.152], [6.725, 6.064, 16.078], [1.073, 8.03, 19.052], [3.415, 3.125, 19.28], [8.456, 4.258, 21.542], [8.458, 3.003, 23.124], [10.145, 5.361, 19.92], [10.208, 1.855, 23.549], [3.207, 7.103, 23.547], [4.958, 1.532, 21.734], [10.208, 7.106, 23.548], [4.981, 5.689, 11.042], [3.444, 5.862, 19.968], [9.537, 4.184, 15.382], [8.456, 9.508, 21.537], [8.821, 8.028, 18.537], [6.246, 3.109, 19.398], [6.681, 0.446, 19.95], [3.244, 0.492, 19.959], [8.457, 6.783, 21.733], [5.082, 0.995, 17.545], [6.421, 8.398, 19.398], [4.855, 5.244, 15.475], [0.542, 7.062, 16.421], [6.821, 5.542, 19.788], [9.313, 10.334, 13.629], [6.707, 0.418, 22.024], [3.274, 3.865, 14.606], [4.668, 4.002, 17.036], [10.207, 9.546, 23.49], [1.459, 8.253, 23.121], [4.957, 9.505, 21.54], [1.459, 1.535, 21.734], [8.321, 9.776, 19.388], [1.434, 3.906, 19.399], [4.958, 4.256, 21.539], [6.708, 1.853, 23.55], [6.708, 9.544, 23.496], [4.958, 8.251, 23.123], [1.367, 5.222, 17.996], [8.457, 1.534, 21.733], [3.207, 0.418, 22.025], [7.057, 7.069, 17.993], [1.457, 6.783, 21.732], [4.544, 7.756, 19.642], [10.207, 5.669, 22.025], [4.958, 3.002, 23.123], [5.939, 9.158, 13.819], [8.564, 5.555, 17.846], [2.367, 9.557, 14.681], [4.975, 0.925, 14.818], [10.145, 6.863, 12.991], [2.87, 4.874, 12.218], [8.009, 4.406, 16.288], [8.526, 2.901, 13.808], [10.278, 1.614, 17.128], [6.871, 3.648, 15.108], [6.6, 8.518, 16.586], [6.848, 0.2, 16.299], [9.657, 1.342, 14.973], [3.61, 2.089, 16.273], [2.304, 8.349, 16.505], [10.191, 0.047, 19.872], [8.576, 6.739, 13.844], [8.194, 3.083, 17.544], [0.761, 5.791, 13.715], [5.078, 6.492, 18.165], [1.304, 4.973, 15.746]]}, "notes_on_the_results": {"known_limit": "Where our DFT code holds a lanthanide's 4f shell in the core, it uses pslibrary's PAW files with an added f projector. That projector was set by agreement with VASP, so a repeat in VASP isn't wholly independent. "}, "run_times": ["melt and quench of 2 cells with the learned potential PET-MAD, 64 runs (165 atoms): 2,053 to 5,616 s each on 4 vCPUs (AMD EPYC, Intel Xeon).", "r²SCAN relaxation in our DFT code, 128 runs (165 atoms): 130 to 933 s each on 16 vCPUs (AMD EPYC, Intel Xeon).", "HSE06 single point in our DFT code, 4 runs (165 atoms): 661 to 766 s each on 16 vCPUs (AMD EPYC)."]}